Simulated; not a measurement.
{"formula": "LaAu3F12", "space_group": "R-3c", "property": "relaxed structure and formation energy", "method": {"name": "r²SCAN", "program": "our DFT code", "known_error": "On oxides and halides in our tests, it missed measured formation enthalpies by 0.07 eV per atom and volumes by 1% on average. Its competing phases and elements may have used any of our builds. Put on one zero, their energies agreed within 0.13 meV per atom in nine of ten, but about one magnetic run in fifty ended in another state."}, "notes": ["The values with spin–orbit coupling rest on a further run, with no atom moved. All the others leave it out. In our tests on six compounds, our DFT code and VASP differed by 0.01 eV per atom on average in the coupling's effect on the formation energy.", "The hull is built from a list of measured and predicted phases of these elements, in the same method. Most of those were relaxed by a learned potential and then loosely by DFT, which in a few left the potential's cell as it was.", "In our tests the cohesive energies of 22 transition metals missed by 0.4 eV per atom on average, and a compound carries its elements' errors in proportion.", "A label such as F1 counts that element's sites, in the structure's order.", "The formation energy is relative to double hcp La, fcc Au and F₂ molecules.", "Our list of phases has no other structure of this formula, so none was compared.", "In our tests on compounds of Rh, Ir, Pd, Pt or Au with oxygen or a halogen, the gap in r²SCAN was typically 30 to 50% narrower than HSE06's, which may itself be too wide.", "With spin–orbit coupling a gap in r²SCAN is usually too narrow, so it needn't be nearer the real one than the gap without."], "caution": "Some of these results are doubtful; see the notes after them.", "structure": {"cell": {"a": 10.636, "c": 16.287}, "sites": [["La", "6a", 0, 0, 0.25], ["Au", "18e", 0.4118, 0, 0.25], ["F", "18e", 0.2283, 0, 0.25], ["F", "18e", 0.5909, 0, 0.25], ["F", "36f", 0.0146, 0.1629, 0.8614]], "relaxed_in": "r²SCAN", "before_relaxation": {"source": "a calculated one from the Open Quantum Materials Database", "space_group": "R-3c", "cell": {"a": 10.441, "c": 14.26}, "sites": [["La", "6a", 0, 0, 0.25], ["Au", "18e", 0.4115, 0, 0.25], ["F", "18e", 0.2218, 0, 0.25], ["F", "18e", 0.5974, 0, 0.25], ["F", "36f", 0.0312, 0.1544, 0.8888]]}}, "values": {"formation_energy_eV_per_atom": -2.02, "energy_above_hull_meV_per_atom": 0, "cohesive_energy_eV_per_atom": 3.57, "band_gap_eV": 2.82, "gap_is_direct": true, "least_direct_gap_eV": 2.82, "density_g_per_cm3": 5.98, "volume_Å3_per_atom": 16.62, "magnetic_order": "none", "formation_energy_with_spin_orbit_eV_per_atom": -2.043, "band_gap_with_spin_orbit_eV": 2.68, "least_direct_gap_with_spin_orbit_eV": 2.68, "dimensions_of_bonding": 3, "is_polar": false, "nearest_neighbours_Å": {"Au–F": 1.91, "La–F": 2.43}, "neighbours": {"La": "9 F (3 at 2.43 and 6 at 2.46 Å) [LaF₉ tricapped trigonal prism]", "Au": "4 F (1 at 1.91, 2 at 1.93 and 1 at 1.95 Å) [AuF₄ square]", "F1": "1 Au at 1.95 Å and 1 La at 2.43 Å", "F2": "1 Au at 1.91 Å", "F3": "1 Au at 1.93 Å and 1 La at 2.46 Å"}, "lowest_mixture_of_other_formulas": [{"formula": "La2Au5F21", "space_group": "P4_12_12", "share_of_atoms": 0.875, "formation_energy_eV_per_atom": -2.143, "structure_is_from": "the Materials Project"}, {"formula": "AuF3", "space_group": "P6_122", "share_of_atoms": 0.125, "formation_energy_eV_per_atom": -1.152, "structure_is_from": "the Materials Project"}], "energy_above_that_mixture_meV_per_atom": -1}, "measured": ["Measured at an unlisted temperature: a = 10.562 Å and c = 16.337 Å (Graudejus and Müller, Zeitschrift für anorganische und allgemeine Chemie, 1996; COD 1510495). The relaxed volume is 1.1% larger. In the measured cell, the relaxed fractional coordinates put every atom within 0.06 Å of its measured place.", "Measured: volume 16.44 Å³/atom (diffraction)."], "notes_on_the_results": {"notes": ["DFT reaches this structure both by itself and after a learned potential has taken the relaxation's first steps. No distortion of lower symmetry was looked for, except any that an order of spins or orbitals brings, so the crystal may be unstable against one.", "The crystal's relaxation moved far from the starting structure.", "Through its 9 F, La shares corners with 9 Au. Through its 4 F, Au shares corners with 3 La.", "The relaxed crystal is itself among the listed phases, one from the Materials Project, and the Materials Project or the COD lists a sample in its space group.", "No moments survive from a start with parallel spins.", "The band gap is direct, at Γ.", "Its band edges weren't searched for again with spin–orbit coupling, so its gap with that may be too wide."]}, "run_times": {"relaxation_and_ground_state": ["The learned potential PET-MAD, first guess at the structure, which DFT may not use (32 atoms): 17 s on 4 vCPUs (Intel Xeon).", "Our DFT code, r²SCAN single point, 3 runs (32 atoms, 3×3×3 k-mesh): from 16 s to 27 s (spin-polarised) on 4 vCPUs (AMD EPYC), summing to 67 s.", "Our DFT code, r²SCAN single point (32 atoms, 80 k-points): 12 s on 16 vCPUs (AMD EPYC).", "Our DFT code, r²SCAN relaxation, 3 runs (32 atoms, 3×3×3 k-mesh): from 9 s (2 steps) to 14 s (9 steps) on 16 vCPUs (AMD EPYC), summing to 34 s.", "Our DFT code, r²SCAN single point with band energies, 2 runs (32 atoms, 3×3×3 k-mesh): 11 s (bands at 27 k-points) and 11 s (bands at 15 k-points) on 16 vCPUs.", "Our DFT code, r²SCAN+SOC single point with band energies (32 atoms, 3×3×3 k-mesh, bands at 9 k-points): 21 s on 16 vCPUs (AMD EPYC).", "Together these used 29 vCPU-minutes."]}}